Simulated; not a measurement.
{"formula": "SrCo3(P2O7)2", "space_group": "P2_1/c", "property": "electronic permittivity and Born charges", "method": {"name": "HSE06 perturbation theory, with the ions held, on the structure from r²SCAN+U (U = 2.3 eV on Co), in its magnetic order", "program": "dft", "known_error": "In our tests of HSE06 on 15 magnetic insulators, beside four in which it gave no value or didn't finish, the electronic permittivity was typically 6% from the measured one, and no crystal's mean error was much over 10%, except in two compounds of Eu, whose values were 20 and 51% too high."}, "notes": ["The indices and the reflectance, at normal incidence, hold well below the gap and above the vibrations, and the polarisability is by Clausius and Mossotti's relation. A single permittivity is a mean over directions, and the single index and the reflectance follow from the mean electronic permittivity. The principal indices are listed lowest first, and the birefringence is their spread.", "Tensors have x along a and y in the plane of a and b, and a Born tensor is that of the atom at its site's listed position, with a row for each direction of the field. An element's sites are numbered in the structure's order.", "The structure's stability wasn't tested in HSE06.", "The remaining notes are on the crystal's structure and ground state.", "In our tests on oxides, the gap in r²SCAN with a U missed measured ones by 0.5 eV on average, and was about as often too wide as too narrow.", "r²SCAN+U can choose the wrong magnetic order, or give one to a crystal that really has none."], "structure": {"cell": {"a": 7.483, "b": 7.739, "c": 9.539, "beta": 112.11}, "sites": [["Sr", "2a", 0, 0, 0], ["Co", "2b", 0.5, 0, 0], ["Co", "4e", 0.3137, 0.1257, 0.4731], ["P", "4e", 0.1037, 0.0571, 0.7022], ["P", "4e", 0.3889, 0.704, 0.1941], ["O", "4e", 0.098, 0.5164, 0.8051], ["O", "4e", 0.122, 0.1784, 0.5843], ["O", "4e", 0.1832, 0.629, 0.179], ["O", "4e", 0.2295, 0.1161, 0.8642], ["O", "4e", 0.3438, 0.6242, 0.6125], ["O", "4e", 0.4735, 0.5776, 0.1134], ["O", "4e", 0.5003, 0.711, 0.3646]], "relaxed_in": "r²SCAN+U (U = 2.3 eV on Co)", "starting_structure": "a measured one from the Crystallography Open Database"}, "values": {"electronic_permittivity": 2.88, "refractive_index": 1.7, "principal_refractive_indices": [1.684, 1.692, 1.714], "birefringence": 0.029, "reflectance_below_the_gap": 0.067, "electronic_polarisability_Å3_per_formula_unit": 23.5, "electronic_permittivity_tensor": [[2.87, 0, -0.03], [0, 2.84, 0], [-0.03, 0, 2.92]], "born_charges_e": [{"site": "Sr", "mean": 2.62, "tensor": [[2.69, 0.05, -0.14], [-0.11, 2.59, -0.1], [0.02, -0.04, 2.58]]}, {"site": "Co1", "mean": 2.28, "tensor": [[2.19, -0.02, -0.16], [0.31, 2.26, -0.14], [-0.18, 0.09, 2.38]]}, {"site": "Co2", "mean": 2.39, "tensor": [[2.53, 0.08, 0.18], [0.05, 2.31, 0.04], [0.04, 0.13, 2.34]]}, {"site": "P1", "mean": 3.56, "tensor": [[3.66, -0.23, -0.1], [0.27, 3.26, 0.11], [0.16, 0.05, 3.75]]}, {"site": "P2", "mean": 3.7, "tensor": [[3.41, -0.02, -0.15], [0.27, 3.72, -0.05], [-0.25, -0.04, 3.97]]}, {"site": "O1", "mean": -1.68, "tensor": [[-2.26, 0.43, -0.19], [0.36, -1.2, 0.2], [-0.32, 0.25, -1.58]]}, {"site": "O2", "mean": -1.63, "tensor": [[-1.54, -0.06, 0.35], [-0.24, -1.6, 0.46], [0.43, 0.43, -1.76]]}, {"site": "O3", "mean": -1.82, "tensor": [[-2.29, -1.03, 0.03], [-1.01, -2.08, 0.08], [0, 0.11, -1.09]]}, {"site": "O4", "mean": -1.79, "tensor": [[-1.51, 0, -0.28], [-0.15, -1.5, -0.43], [-0.44, -0.33, -2.37]]}, {"site": "O5", "mean": -1.71, "tensor": [[-1.48, 0.11, 0.11], [0.1, -2.11, -0.72], [0.08, -0.61, -1.55]]}, {"site": "O6", "mean": -1.71, "tensor": [[-1.86, 0.23, 0.46], [0.11, -1.73, -0.45], [0.49, -0.49, -1.54]]}, {"site": "O7", "mean": -1.75, "tensor": [[-1.09, -0.18, -0.26], [-0.24, -1.51, -0.12], [-0.11, 0.06, -2.65]]}]}, "ground_state": {"method": "r²SCAN+U", "program": "dft", "energy_above_hull_meV_per_atom": 0, "magnetic_order": "antiferromagnetic"}, "run_times": {"this_property": ["HSE06 single point (44 atoms, 6 k-points, spin-polarised): 24 min on 16 vCPUs (AMD EPYC).", "HSE06 DFPT permittivity and Born charges with their ground state (44 atoms, 6 k-points, spin-polarised): 46 min on 32 vCPUs (AMD EPYC).", "Together these used 31 vCPU-hours."]}}